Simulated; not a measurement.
{"formula": "Ag2MgGeO4", "space_group": "I-4", "property": "piezoelectric response", "method": {"name": "r²SCAN, from the Berry phases and stresses of strained cells, the Born charges and the vibrations at Γ, at 0 K", "program": "dft", "known_error": "In our tests of r²SCAN on three crystals like wurtzite, d₃₃ was 2 to 20% from the measured one, and a soft crystal's coefficients, or those whose electrons' and atoms' parts largely cancel, can be much further off."}, "notes": ["The coefficients are the independent ones of one domain, in Voigt's notation, with x along a and y in the plane of a and b. e is for a held strain, and d for a free crystal.", "The remaining notes are on the crystal's structure and ground state.", "r²SCAN puts Cu's and Ag's filled d levels too high, so such a compound's gap is typically 0.8 to 1.5 eV too narrow, and can close."], "caution": "Some of these results are doubtful; see the notes after them.", "structure": {"cell": {"a": 5.054, "c": 8.599}, "sites": [["Ag", "2a", 0, 0, 0], ["Ag", "2c", 0, 0.5, 0.25], ["Mg", "2b", 0, 0, 0.5], ["Ge", "2d", 0, 0.5, 0.75], ["O", "8g", 0.1624, 0.2665, 0.6324]], "relaxed_in": "r²SCAN", "starting_structure": "a calculated one from the Alexandria database"}, "values": {"largest_longitudinal_e_C_per_m2": 0.46, "largest_longitudinal_d_pC_per_N": null, "largest_shear_d_pC_per_N": null, "size_of_hydrostatic_d_pC_per_N": 0.0, "largest_longitudinal_g_mV_m_per_N": null, "largest_thickness_coupling_k2_percent": 1.8, "largest_shear_thickness_coupling_k2_percent": null, "largest_clamped_film_e31f_C_per_m2": 0.8, "largest_harvesting_figure_GPa": 7.4, "e_C_per_m2": {"e14": 0.46, "e15": -0.04, "e31": -0.27, "e36": 0.21}, "d_pC_per_N": null, "elastic_constants_GPa": {"C11": 124, "C12": 112, "C13": 93.1, "C33": 109, "C44": 7.4, "C66": 33.1, "C16": -1.7}}, "ground_state": {"method": "r²SCAN", "program": "dft", "energy_above_hull_meV_per_atom": 42, "magnetic_order": "none"}, "notes_on_the_results": {"notes": ["Strain coefficients, for a free crystal, as calculated but too unsure to count: d₁₄ = 61.6, d₁₅ = −5.8, d₃₁ = −23.0 and d₃₆ = 4.0 pC/N.", "The longitudinal e is largest in size along (x, y, z) = (0.48, 0.66, 0.58), at +0.46 C/m². Of that, −0.53 comes from the electrons with the atoms held, and +0.99 from the atoms' shifts.", "A plate's most nearly longitudinal thickness vibration has a coupling k² of up to 1.8%, with the plate's normal along (x, y, z) = (0.45, 0.65, 0.61). Along it, the static permittivity with the cell held is 9.9, and the stiffness against stretching is 124 GPa. A shear thickness vibration's k² is too unsure to count as a result, since a small error in the forces would change it by more than a quarter.", "In a film that its substrate holds in the plane, the transverse coefficient e₃₁,f, which is the charge on its faces for a stretch in the plane, is up to 0.80 C/m² in size, with the film's normal along (x, y, z) = (0.53, 0.71, 0.46). With that normal, e₃₁,f is −0.80 C/m² for a stretch along (x, y, z) = (−0.66, 0.00, 0.75), against −0.56 for one across that. Of the −0.80, +0.75 comes from the electrons with the atoms held, and −1.55 from the atoms' shifts. The harvesting figure e₃₁,f²/ε is up to 7.4 GPa, with the normal along (x, y, z) = (0.52, 0.72, 0.46), where the film's relative permittivity is 9.8.", "The strain coefficients d are too unsure to count one by one, since together they would change by more than a quarter with C₁₁, C₂₂, … C₆₆ each 1 GPa stiffer and the vibrations stiffer by their likely error. Most of that change comes from the vibrations, the lowest of which is at 45 cm⁻¹. So stiffened, the largest longitudinal d would be 17.8 pC/N, a plate's largest voltage coefficient g would be 179 mV m/N and the largest shear coefficient would be 39.8 pC/N. The crystal isn't polar, so an equal pressure on all sides gives no polarisation.", "Those oversensitive figures came out as follows: the shear k² 27.7%, the largest longitudinal d 26.9 pC/N, a plate's largest g 246.1 mV m/N and the largest shear coefficient 61.8 pC/N."]}, "run_times": {"this_property": ["r²SCAN DFPT Γ-point phonons, permittivity and Born charges with their ground state (8 atoms, 6×6×6 k-mesh, further k-points of its own for the field's response): 1.9 min on 4 vCPUs (AMD EPYC 9R45).", "r²SCAN single point with Berry-phase polarisation (8 atoms, 9×9×9 k-mesh): 45 s on 4 vCPUs (AMD EPYC).", "r²SCAN single point with Berry-phase polarisation, 4 runs (8 atoms, 9×9×9 k-mesh): 21 to 35 s each on 16 vCPUs (AMD EPYC), summing to 1.9 min.", "Together these used 41 vCPU-minutes."]}}